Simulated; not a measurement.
{"formula": "MnAl2SeS3", "space_group": "P1", "property": "orbital make-up of the electronic states", "method": {"name": "r²SCAN, with Löwdin's projections of the states", "program": "our DFT code", "known_error": "In our tests on 61 crystals, our DFT code and VASP agreed within 0.05 eV on a centre and 1 point on a share nine times in ten, but another choice of orbitals often changes a share by 10 to 60% of itself, and typically moves a centre by 0.1 eV, or by 0.3 for an early metal's d and 0.7 for a metal's p."}, "notes": ["Our DFT code projects the states on free atoms' orbitals, made orthogonal by Löwdin's method, and our own script averages over energy, so counts and shares are approximate.", "A shell's centre is the mean energy of the middle 80% of its filled states, over all its element's atoms, and its marks are the means around their 10% and 90% points. Its count includes its share of the bonds, so a formally empty shell has one too.", "Energies are from the valence-band top, and states are counted down to −12 eV, or −17 for Al 3p, Se 4p and S 3p. A shell may have gaps between its marks, so its centre is a mean and needn't be a level. Weight in a distant band can pull a mark far out, and the centre too.", "The shares of the highest filled and the lowest empty state are means over any states that are degenerate with them. Those within 0.3 eV can differ, since a flatter band nearby can outweigh that state.", "The rest of the states lies in shells that aren't named, such as most elements' outer s, or in no orbital, as between the atoms. Most metals' empty p shells aren't projected on, so their neighbours' counts and shares take in part of that weight.", "These states are calculated without spin–orbit coupling, which would split Se 4p.", "The remaining notes are on the crystal's structure and ground state.", "r²SCAN can choose the wrong magnetic order, or give one to a crystal that really has none."], "caution": "The crystal's structure or ground state is in some doubt; see the notes after the results.", "values": {"filled_shells": {"Mn 3d": {"electrons_per_atom": 5.3, "centre_eV": -2.31, "lower_mark_eV": -3.7, "upper_mark_eV": -0.5}, "Al 3p": {"electrons_per_atom": 1.6, "centre_eV": null, "lower_mark_eV": null, "upper_mark_eV": -1.8}, "Se 4p": {"electrons_per_atom": 4.7, "centre_eV": -2.04, "lower_mark_eV": -4.5, "upper_mark_eV": -0.4}, "S 3p": {"electrons_per_atom": 4.8, "centre_eV": -2.57, "lower_mark_eV": -4.9, "upper_mark_eV": -0.7}}, "shares_within_0.3_eV_of_the_valence_band_top_percent": {"S 3p": 43, "Se 4p": 29, "Mn 3d": 22, "Al 3p": 2, "the rest": 4}, "shares_within_0.3_eV_of_the_conduction_band_bottom_percent": {"Mn 3d": 69, "Al 3p": 11, "S 3p": 3, "Se 4p": 2, "the rest": 15}, "shares_of_the_highest_filled_state_percent": {"S 3p": 38, "Se 4p": 38, "Mn 3d": 19, "Al 3p": 2, "the rest": 3}, "shares_of_the_lowest_empty_state_percent": {"Mn 3d": 49, "Al 3p": 28, "Se 4p": 3, "S 3p": 3, "the rest": 16}}, "structure": {"cell": {"a": 5.494, "b": 5.559, "c": 6.439, "alpha": 114.6, "beta": 114.72, "gamma": 90.59}, "sites": [["Mn", "1a", 0, 0, 0], ["Al", "1a", 0.2317, 0.7437, 0.4864], ["Al", "1a", 0.4859, 0.5074, 0.9936], ["Se", "1a", 0.5993, 0.1332, 0.7198], ["S", "1a", 0.1279, 0.6185, 0.7367], ["S", "1a", 0.3711, 0.4015, 0.2495], ["S", "1a", 0.8603, 0.8577, 0.2496]], "relaxed_in": "r²SCAN", "starting_structure": "a calculated one from the Open Quantum Materials Database"}, "ground_state": {"method": "r²SCAN", "program": "our DFT code", "energy_above_hull_meV_per_atom": 4, "magnetic_order": "antiferromagnetic"}, "notes_on_the_results": {"notes": ["Part of Al 3p lies far down, among the s bands, which pull its lower mark down to −12.6 eV, and can pull its centre too, which comes out at −6.21 eV, so neither is given as a value.", "The remaining notes are on the crystal's structure and ground state.", "Without a U, the gap in r²SCAN of a compound with moments on an open d shell can be several times too narrow."]}, "run_times": {"this_property": ["Our DFT code, r²SCAN single point with density of states (14 atoms, 75 k-points, 720-point k-mesh for the density of states, spin-polarised): 2.8 min on 16 vCPUs (AMD EPYC)."]}}